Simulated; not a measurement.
{"series": "surface segregation, as its sublattice changes (dopant: Si; crystal: InSb; face: (110); cover: none)", "what_changes": "its sublattice", "about": "These values are gathered from the members' own records, and the series may have further members that aren't given here. A pair of members is compared in the methods that have both. The methods disagree on it if two put it in opposite orders, each by more than any stated margin, and it's otherwise too close to tell if one is within that margin. Signs are counted likewise. A percentage is null where the mean size is within the margin. Agreement between methods doesn't show that they're right.", "quantities": [{"quantity": "the segregation energy from a deep layer to the lowest site in the outermost layer of the atoms that it replaces, with any cover left in place, in eV", "methods_and_checks": ["Plane-wave PAW DFT on slabs in the DFT code, with no zero-point terms. The structures were relaxed with r²SCAN+rVV10, and any other method is a single point on those. This sort of step missed our check against measurements. Against 6 measured segregation enthalpies on Si(001) and Ge(001), r²SCAN+rVV10 was off by 0.29 eV on average (53% of their mean size), and too low in 4. On the same structures the error was 0.30 eV (53%) in HSE06-D3(BJ), 0.26 eV (47%) in rev-vdW-DF2, 0.28 eV (51%) in RPBE. Of 9 differences over 0.3 eV between those cases, r²SCAN+rVV10 had the right sign in 8, and was off by 0.39 eV (72%) on average. The references are all one laboratory's, from growth that may not have reached equilibrium, and no compound was checked. RPBE has no dispersion term, so can put a state that dispersion binds, as it does a large adsorbed molecule, far too high. The methods' agreement is therefore also counted without it. "], "members": [{"member": "anion sites", "note": "The program warned of one of its states in HSE06-D3(BJ).", "r²SCAN+rVV10": 0.34, "HSE06-D3(BJ)": 0.04, "rev-vdW-DF2": 0.56, "RPBE": 0.55}, {"member": "cation sites", "note": "On a finer k-mesh, r²SCAN+rVV10 gives -0.4 eV.", "r²SCAN+rVV10": -0.5, "HSE06-D3(BJ)": -0.61, "rev-vdW-DF2": -0.23, "RPBE": -0.25}], "agreement": {"margin": 0.03, "all methods but RPBE": {"on_each_member's_sign": {"agree": 2, "disagree": 0}, "on_each_pair's_order": {"agree": 1, "disagree": 0}}, "all methods": {"on_each_member's_sign": {"agree": 2, "disagree": 0}, "on_each_pair's_order": {"agree": 1, "disagree": 0}}, "HSE06-D3(BJ) against r²SCAN+rVV10": {"on_each_member's_sign": {"agree": 2, "disagree": 0}, "on_each_pair's_order": {"agree": 1, "disagree": 0}, "mean_difference": -0.205, "mean_absolute_difference_as_percent_of_the_mean_size": 48.8, "mean_absolute_difference_in_changes_between_members_as_percent_of_their_mean_size": 22.6}, "rev-vdW-DF2 against r²SCAN+rVV10": {"on_each_member's_sign": {"agree": 2, "disagree": 0}, "on_each_pair's_order": {"agree": 1, "disagree": 0}, "mean_difference": 0.245, "mean_absolute_difference_as_percent_of_the_mean_size": 58.3, "mean_absolute_difference_in_changes_between_members_as_percent_of_their_mean_size": 6.0}, "RPBE against r²SCAN+rVV10": {"on_each_member's_sign": {"agree": 2, "disagree": 0}, "on_each_pair's_order": {"agree": 1, "disagree": 0}, "mean_difference": 0.23, "mean_absolute_difference_as_percent_of_the_mean_size": 54.8, "mean_absolute_difference_in_changes_between_members_as_percent_of_their_mean_size": 4.8}}}, {"quantity": "the segregation energy from a deep layer to the lowest site in the second outermost layer of the atoms that it replaces, with any cover left in place, in eV", "methods_and_checks": ["Plane-wave PAW DFT on slabs in the DFT code, with no zero-point terms. The structures were relaxed with r²SCAN+rVV10, and any other method is a single point on those. This sort of step missed our check against measurements. Against 6 measured segregation enthalpies on Si(001) and Ge(001), r²SCAN+rVV10 was off by 0.29 eV on average (53% of their mean size), and too low in 4. On the same structures the error was 0.30 eV (53%) in HSE06-D3(BJ), 0.26 eV (47%) in rev-vdW-DF2, 0.28 eV (51%) in RPBE. Of 9 differences over 0.3 eV between those cases, r²SCAN+rVV10 had the right sign in 8, and was off by 0.39 eV (72%) on average. The references are all one laboratory's, from growth that may not have reached equilibrium, and no compound was checked. RPBE has no dispersion term, so can put a state that dispersion binds, as it does a large adsorbed molecule, far too high. The methods' agreement is therefore also counted without it. "], "members": [{"member": "anion sites", "note": "The program warned of one of its states in HSE06-D3(BJ).", "r²SCAN+rVV10": 0.02, "HSE06-D3(BJ)": -0.02, "rev-vdW-DF2": 0.06, "RPBE": 0.06}, {"member": "cation sites", "note": "On a finer k-mesh, r²SCAN+rVV10 gives -0.23 eV.", "r²SCAN+rVV10": -0.21, "HSE06-D3(BJ)": -0.29, "rev-vdW-DF2": -0.12, "RPBE": -0.04}], "agreement": {"margin": 0.03, "all methods but RPBE": {"on_each_member's_sign": {"agree": 1, "disagree": 0, "too_close_to_tell": 1}, "on_each_pair's_order": {"agree": 1, "disagree": 0}}, "all methods": {"on_each_member's_sign": {"agree": 1, "disagree": 0, "too_close_to_tell": 1}, "on_each_pair's_order": {"agree": 1, "disagree": 0}}, "HSE06-D3(BJ) against r²SCAN+rVV10": {"on_each_member's_sign": {"agree": 1, "disagree": 0, "too_close_to_tell": 1}, "on_each_pair's_order": {"agree": 1, "disagree": 0}, "mean_difference": -0.06, "mean_absolute_difference_as_percent_of_the_mean_size": 52.2, "mean_absolute_difference_in_changes_between_members_as_percent_of_their_mean_size": 17.4}, "rev-vdW-DF2 against r²SCAN+rVV10": {"on_each_member's_sign": {"agree": 1, "disagree": 0, "too_close_to_tell": 1}, "on_each_pair's_order": {"agree": 1, "disagree": 0}, "mean_difference": 0.065, "mean_absolute_difference_as_percent_of_the_mean_size": 56.5, "mean_absolute_difference_in_changes_between_members_as_percent_of_their_mean_size": 21.7}, "RPBE against r²SCAN+rVV10": {"on_each_member's_sign": {"agree": 1, "disagree": 0, "too_close_to_tell": 1}, "on_each_pair's_order": {"agree": 1, "disagree": 0}, "mean_difference": 0.105, "mean_absolute_difference_as_percent_of_the_mean_size": 91.3, "mean_absolute_difference_in_changes_between_members_as_percent_of_their_mean_size": 56.5}}}]}